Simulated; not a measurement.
{"formula": "ErMoO4F", "space_group": "P2_1/c", "property": "point defect", "of": {"defect": "Mo on Er's site"}, "method": {"name": "HSE06 supercell at one k-point, with the atoms held where r²SCAN left them after a search in PBEsol, and corrected for its size", "program": "VASP 6.6.1, with our DFT code for the band gap and the permittivities, and pydefect 0.10.1 for the correction"}, "notes": ["Charges from +3 to −3 were calculated, in a supercell of 84 atoms whose images lie 9.8 Å apart. There, at one mean-value k-point, away from Γ, VASP relaxed 31 defect structures with PBEsol, and then, with r²SCAN, the best at each charge that the defect held. A relaxation stops, often at its first step in the second functional, once it is predicted to gain under 4 meV more in the first or 8 meV in the second, and that gain is counted. One that runs out of steps may have up to 50 meV left. The size correction (after Kumagai and Oba) uses a static permittivity of 8.9 to 11.6 by axis.", "Where Mo has a partly filled d or f shell, its levels are less sure, since its structures and spins come from semilocal functionals, and a hybrid too can misplace such a shell.", "Each charge's spin was chosen at a k-point that splits degenerate levels, and in PBEsol unless another came close there, so a higher one may be the true one. Only the nearest neighbours are listed, so longer bonds may be left out.", "The remaining notes are on the crystal's structure and ground state.", "Er is calculated as trivalent, with its 4f electrons held in the core, so their moment and levels are left out. Its PAW file is pslibrary's, regenerated with an added f projector that was set by agreement with VASP.", "The gap in r²SCAN is usually too narrow, but the 4f levels that are left out, above all Pr's and Tb's, can really lie inside a wide gap, and make the real one narrower still."], "caution": "Some of these results are doubtful; see the notes after them.", "values": {"host_band_gap_eV": 5.24, "stable_charges": [3, 2, 1, 0, -1], "transition_levels": [{"charges": "+3/+2", "above_valence_band_eV": 1.34, "below_conduction_band_eV": 3.9}, {"charges": "+2/+1", "above_valence_band_eV": 2.36, "below_conduction_band_eV": 2.87}, {"charges": "+1/0", "above_valence_band_eV": 2.87, "below_conduction_band_eV": 2.37}, {"charges": "0/-1", "above_valence_band_eV": 4.67, "below_conduction_band_eV": 0.57}]}, "structure": {"cell": {"a": 5.161, "b": 12.183, "c": 6.587, "beta": 113.22}, "sites": [["Er", "4e", 0.1388, 0.0506, 0.3006], ["Mo", "4e", 0.4221, 0.1437, 0.871], ["O", "4e", 0.1905, 0.0651, 0.9625], ["O", "4e", 0.2602, 0.6536, 0.4039], ["O", "4e", 0.3081, 0.2219, 0.2945], ["O", "4e", 0.4976, 0.069, 0.6628], ["F", "4e", 0.0427, 0.5984, 0.9623]], "relaxed_in": "r²SCAN", "starting_structure": "a calculated one from the Materials Project"}, "ground_state": {"method": "r²SCAN", "program": "our DFT code", "energy_above_hull_meV_per_atom": 0, "magnetic_order_without_4f_moments": "none"}, "notes_on_the_results": {"notes": ["VASP then ran HSE06 on seven of the defect's structures and on the perfect cell, with the atoms held. Those are the states that were stable in r²SCAN or might become so, with any other spin that lay lowest in PBEsol but that neither of the two could hold, and the hybrid hasn't tested any other charge. The valence-band top is the perfect cell's highest level, moved by r²SCAN's step from its k-point to the true top, and the gap of 5.2 eV is HSE06's by our DFT code. The 4f electrons of Er are held in the core, so any band edge, level or trapping that they would bring is left out.", "As the Fermi level rises through the gap, the defect's charge goes from +3 to +2, then +1, then 0, then −1. (+3/+2) lies 1.34 eV above the valence-band top and 3.90 eV below the conduction-band bottom. (+2/+1) lies 2.36 eV above the valence-band top and 2.87 eV below the conduction-band bottom. (+1/0) lies 2.87 eV above the valence-band top and 2.37 eV below the conduction-band bottom. (0/−1) lies 4.67 eV above the valence-band top and 0.57 eV below the conduction-band bottom.", "Counting from the valence-band top, the study from r²SCAN's energies, in the same gap, has (+3/+2) at 1.54 eV; (+2/+1) at 2.49 eV; (+1/0) at 3.02 eV; (0/−1) at 4.71 eV.", "At a charge of +3, it has 6 O at 1.83 to 2.33 Å and 2 F at 1.98 to 2.15 Å, where Er had 2 F at 2.19 to 2.26 Å and 6 O at 2.27 to 2.38 Å. At a charge of +2, with one unpaired electron and 89% of the atoms' spin on one Mo, it has 6 O at 1.97 to 2.22 Å and 2 F at 2.04 to 2.09 Å, where Er had 2 F at 2.19 to 2.26 Å and 6 O at 2.27 to 2.38 Å. At a charge of +1, with two unpaired electrons and 88% of the atoms' spin on one Mo, it has 6 O at 2.01 to 2.25 Å and 2 F at 2.13 to 2.32 Å, where Er had 2 F at 2.19 to 2.26 Å and 6 O at 2.27 to 2.38 Å. At a charge of 0, with three unpaired electrons and 83% of the atoms' spin on one Mo, it has 5 O at 2.03 to 2.20 Å and 1 F at 2.07 Å, where Er had 2 F at 2.19 to 2.26 Å and 6 O at 2.27 to 2.38 Å (of which 1 O is now 3.02 Å away and 1 F is now 3.14 Å away), and lies 0.4 Å off the site. At a charge of −1, with two unpaired electrons and 68% of the atoms' spin on one Mo, it has 5 O at 1.96 to 2.33 Å and 1 F at 2.11 Å, where Er had 2 F at 2.19 to 2.26 Å and 6 O at 2.27 to 2.38 Å (of which 1 O is now 3.05 Å away and 1 F is now 3.13 Å away), and lies 0.5 Å off the site.", "At a charge of −2, HSE06 leaves a force of 1.4 eV/Å, net of any in the perfect cell, on an atom of a localised state that misses being stable by 0.01 eV, so that state might gain up to some tenths of an eV by relaxing.", "In the study in r²SCAN, the last electron at a charge of −1 is bound hardly more deeply, if at all, than one that traps itself in the perfect crystal, which gains 0.85 eV with its self-interaction avoided. So it may belong or pass to the host, and that charge may not be stable. In such a compound of Mo, HSE06's gap may be too wide as well as too narrow, and the levels' depths err with it."], "on_the_method": {"known_error": "This sort of defect wasn't checked systematically, but donors' levels deeper than 0.1 eV were 0.3 eV from measured ones on average, and anion vacancies' 0.5 eV."}}, "run_times": {"this_property": ["Our DFT code, r²SCAN single point (28 atoms, 24 k-points): 15 s on 4 vCPUs (AMD EPYC).", "Our DFT code, HSE06 single point with band energies (28 atoms, 18 k-points, bands at 3 k-points): 3.5 min on 16 vCPUs (AMD EPYC).", "Our DFT code, r²SCAN single point with band energies (28 atoms, 48 k-points, bands at 4 k-points): 10 s on 16 vCPUs (AMD EPYC).", "Our DFT code, r²SCAN DFPT Γ-point phonons, permittivity and Born charges with their ground state (28 atoms, 24 k-points): 32 min on 16 vCPUs (Intel Xeon).", "pydefect, finite-size charge corrections, 38 runs: 2 to 4 s each on 4 vCPUs, summing to 88 s.", "Its runs, timed or not, include those on the perfect crystal, and the semilocal search for the defect's structures."]}}